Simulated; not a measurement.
{"material": "Cr(110) on TiO₂(001) (anatase structure)", "family": "metal films on oxides and halides", "design": {"metal": "Cr(110)", "substrate": "anatase(001)"}, "interface": "Cr(110) on TiO₂(001) (anatase structure)", "metal_structure": "bcc", "model": "A clean film on a clean face, at 0 K. It is strained to a common cell with at least six of its atoms to a layer, and never to a smaller one or a multiple of that, even where the two lattices match, so it usually meets the face at many different sites. The work of adhesion is the work to part them, or twice the metal's surface energy if that is less. The contact angle follows from it by the Young–Dupré equation.", "method": "r²SCAN+rVV10 with PAW at 450 eV, in our DFT code. The learned potential PET-MAD searched for the face's reconstruction and the film's placing, and DFT relaxed the lowest that it found, with the ceramic's lower half held and the film's outer layers rigid. There is no dipole correction. Each material's crystal and surface energy, and an insulator's band edges, were calculated once beforehand, and aren't among this design's timed runs.", "check_against_measurements": {"summary": "The work of adhesion was compared with published wetting, mostly read at second hand (Harding 1970, Ogino 1973, Li 1992, Gladkikh 2015, and others). Nearly all is of liquid drops, whose works were divided by 0.78, the median ratio of the liquids' measured tensions to the calculated surface energies. On 46 pairs, changes were 0.73 J/m² off, against 0.84 for predicting none, but changes of substrate alone were no better than predicting none, and Fe, Co and Ni on silica came out about 1 J/m² too low. So the least change is supported only for a change of metal. A single contact angle, fitted to all pairs, does better, at 0.60. Pairs that reacted in the laboratory were left out, though some are allowed here, such as Ti on MgO. The angle was not scored, and the height and the barrier are unchecked. Three pairs that were found later, on Y₂O₃ and BaTiO₃, were missed by 0.4 to 0.6 J/m², and leave those figures nearly as they are. Only 16 of the listed crystals were compared, so the rest are unchecked, as are films of Sb, Bi and compounds.", "properties": {"work of adhesion": {"bar": "missed, with an error in a change of 0.73 J/m² where at most 0.45 was allowed, and 73% of signs right where 80% were needed", "least_change_taken_as_resolved": "0.8 J/m²"}}, "failed": {"a work of adhesion's change between two substrates": "an error in a change of 0.68 J/m², against a bar of 0.45 and 0.60 for predicting no change"}}, "warnings": ["A barrier below about 1 eV may be no barrier at all, since r²SCAN's Fermi level stops near its own conduction edge, which lies up to 0.8 eV below HSE06's.", "This method makes chromium far too magnetic, with 2.4 to 2.8 μB inside test films and a lattice constant of 2.945 Å in our DFT code, and 2.7 μB and 2.950 Å for the crystal in VASP, against a measured 0.62 μB and 2.884 Å (as quoted by Harris-Lee et al. 2021, arXiv:2103.02532). Held nonmagnetic, in cells of other strains, its surface energy was a quarter higher, and its work to part about 0.1 J/m² higher on three oxides and 1.0 higher on one nitride. So its values needn't be real chromium's.", "The pair was screened for reactions by a potential with no spin, which can miss this metal's.", "There is no Hubbard U, and no spin unless the metal is a magnet, so electrons that pass to the oxide's cations are poorly described."], "caution": "Some of these results are doubtful; see the notes after them.", "work_of_adhesion_J_per_m2": 2.2, "work_to_part_J_per_m2": 2.2, "work_to_part_before_sides_relax_J_per_m2": 3.38, "work_to_part_by_PET_MAD_J_per_m2": 2.35, "contact_angle_degrees": 107, "metal_surface_energy_J_per_m2": 3.13, "ceramic_surface_energy_mean_of_both_faces_J_per_m2": 1.35, "first_layer_above_highest_ceramic_atom_angstrom": 1.37, "first_layer_to_nearest_ceramic_atom": {"Cr–O": {"least_angstrom": 1.94, "mean_angstrom": 2.08}, "Cr–Ti": {"least_angstrom": 2.6, "mean_angstrom": 2.82}}, "in_the_top_angstrom_of_a_cell_of_the_bare_face": "2 O and 1 Ti", "area_angstrom2": 71.3, "film_principal_strains": [0.0135, -0.0444], "angle_as_laid_between_film_shortest_in_plane_bond_and_face_shortest_repeat_degrees": 7.1, "k_mesh": [3, 3, 1], "electron_barrier_with_HSE06_edges_eV": -0.04, "ceramic_HSE06_gap_on_its_mesh_eV": 3.67, "barrier_range_over_the_middle_atoms_eV": 0.72, "barrier_definition": "The bulk's HSE06 conduction edge, lined up on the electrostatic potential at the slab's middle atoms, less the slab's r²SCAN+rVV10 Fermi level. The range is the span of those atoms' line-ups. That span is between single sites of a thin, relaxed slab, and isn't the mean's error. In 173 test designs the innermost atoms alone moved the mean by at most about 0.25 eV.", "bulk_HSE06_and_r2SCAN_edges_seconds_on_16_CPUs": 140, "structure_relaxed_by_PET_MAD": {"cell_angstrom": [[3.776, 7.551, 0.0], [-7.551, 3.776, 0.0], [0.0, 0.0, 27.017]], "elements": ["O", "O", "O", "O", "O", "Ti", "Ti", "Ti", "Ti", "Ti", "O", "O", "O", "O", "O", "O", "O", "O", "O", "O", "Ti", "Ti", "Ti", "Ti", "Ti", "O", "O", "O", "O", "O", "O", "O", "O", "O", "O", "Ti", "Ti", "Ti", "Ti", "Ti", "O", "O", "O", "O", "O", "O", "O", "O", "O", "O", "Ti", "Ti", "Ti", "Ti", "Ti", "O", "O", "O", "O", "O", "Cr", "Cr", "Cr", "Cr", "Cr", "Cr", "Cr", "Cr", "Cr", "Cr", "Cr", "Cr", "Cr", "Cr", "Cr", "Cr", "Cr", "Cr", "Cr", "Cr", "Cr", "Cr", "Cr", "Cr", "Cr", "Cr", "Cr", "Cr", "Cr", "Cr", "Cr", "Cr", "Cr", "Cr", "Cr", "Cr", "Cr", "Cr", "Cr", "Cr", "Cr", "Cr", "Cr", "Cr", "Cr", "Cr", "Cr", "Cr"], "positions_angstrom": [[-3.775, 5.462, 5.5], [-3.775, 9.238, 5.5], [0.001, 1.686, 5.5], [0.001, 5.462, 5.5], [0.001, 9.238, 5.5], [-3.775, 3.813, 6.056], [-3.775, 7.588, 6.056], [0.001, 0.037, 6.056], [0.001, 3.813, 6.056], [0.001, 7.588, 6.056], [-1.887, 3.582, 6.418], [-1.887, 7.357, 6.418], [-5.663, 3.582, 6.418], [-5.663, 7.357, 6.418], [1.888, 7.357, 6.418], [-3.775, 3.867, 7.98], [-3.775, 7.643, 7.98], [0.0, 0.092, 7.98], [0.0, 3.867, 7.98], [0.0, 7.643, 7.98], [-1.887, 3.743, 8.373], [-1.887, 7.518, 8.373], [-5.662, 3.743, 8.373], [-5.662, 7.518, 8.373], [1.889, 7.518, 8.373], [-1.888, 5.664, 8.784], [-1.888, 9.439, 8.784], [-5.664, 5.664, 8.784], [1.888, 5.664, 8.784], [-1.888, 1.888, 8.784], [-1.809, 3.766, 10.398], [-1.967, 7.542, 10.412], [-5.711, 3.757, 10.35], [1.886, 3.767, 10.365], [1.955, 7.557, 10.348], [-1.879, 5.659, 10.806], [-1.899, 9.446, 10.788], [-5.663, 5.645, 10.672], [1.901, 5.663, 10.67], [-1.894, 1.873, 10.776], [-3.882, 5.578, 11.278], [-3.887, 9.472, 11.314], [0.128, 1.837, 11.325], [0.125, 5.756, 11.285], [-3.783, 1.857, 11.137], [-1.875, 5.563, 12.669], [-1.851, 9.693, 12.73], [-5.639, 5.647, 13.396], [1.891, 5.397, 13.382], [-1.933, 1.693, 12.702], [-3.733, 5.666, 13.288], [-3.719, 9.299, 13.306], [-0.064, 1.867, 13.304], [-0.021, 5.508, 13.285], [-3.775, 1.853, 13.251], [-3.488, 3.676, 14.141], [-3.426, 7.501, 13.532], [-4.169, 11.307, 14.202], [-0.265, 3.682, 13.553], [-0.148, 7.543, 14.084], [-1.013, 8.67, 15.593], [0.963, 12.499, 15.618], [-3.575, 10.082, 15.687], [-1.708, 13.676, 15.454], [-6.038, 11.407, 15.383], [-4.098, 15.077, 15.485], [1.247, 10.069, 15.58], [-0.738, 6.3, 15.631], [-1.22, 11.106, 15.503], [-3.269, 7.479, 15.471], [-3.782, 12.478, 15.741], [-5.731, 8.8, 15.45], [-0.076, 10.621, 17.439], [-1.966, 6.86, 17.492], [-2.549, 11.896, 17.522], [-4.488, 8.099, 17.417], [-5.077, 13.174, 17.506], [-6.969, 9.398, 17.435], [0.268, 8.147, 17.474], [2.159, 11.915, 17.489], [-2.287, 9.356, 17.498], [-0.386, 13.15, 17.432], [-4.806, 10.628, 17.515], [-2.875, 14.436, 17.451], [-1.005, 8.751, 19.435], [0.883, 12.527, 19.435], [-3.522, 10.01, 19.435], [-1.634, 13.785, 19.435], [-6.039, 11.268, 19.435], [-4.151, 15.044, 19.435], [1.198, 10.01, 19.435], [-0.69, 6.234, 19.435], [-1.32, 11.268, 19.435], [-3.207, 7.492, 19.435], [-3.837, 12.527, 19.435], [-5.724, 8.751, 19.435], [-0.061, 10.639, 21.517], [-1.949, 6.863, 21.517], [-2.578, 11.897, 21.517], [-4.466, 8.122, 21.517], [-5.095, 13.156, 21.517], [-6.983, 9.38, 21.517], [0.254, 8.122, 21.517], [2.142, 11.897, 21.517], [-2.263, 9.38, 21.517], [-0.376, 13.156, 21.517], [-4.78, 10.639, 21.517], [-2.893, 14.414, 21.517]]}, "structure_relaxed_by_DFT": {"cell_angstrom": [[3.776, 7.551, 0.0], [-7.551, 3.776, 0.0], [0.0, 0.0, 27.017]], "elements": ["O", "O", "O", "O", "O", "Ti", "Ti", "Ti", "Ti", "Ti", "O", "O", "O", "O", "O", "O", "O", "O", "O", "O", "Ti", "Ti", "Ti", "Ti", "Ti", "O", "O", "O", "O", "O", "O", "O", "O", "O", "O", "Ti", "Ti", "Ti", "Ti", "Ti", "O", "O", "O", "O", "O", "O", "O", "O", "O", "O", "Ti", "Ti", "Ti", "Ti", "Ti", "O", "O", "O", "O", "O", "Cr", "Cr", "Cr", "Cr", "Cr", "Cr", "Cr", "Cr", "Cr", "Cr", "Cr", "Cr", "Cr", "Cr", "Cr", "Cr", "Cr", "Cr", "Cr", "Cr", "Cr", "Cr", "Cr", "Cr", "Cr", "Cr", "Cr", "Cr", "Cr", "Cr", "Cr", "Cr", "Cr", "Cr", "Cr", "Cr", "Cr", "Cr", "Cr", "Cr", "Cr", "Cr", "Cr", "Cr", "Cr", "Cr", "Cr", "Cr"], "positions_angstrom": [[-3.775, 5.462, 5.5], [-3.775, 9.238, 5.5], [0.001, 1.686, 5.5], [0.001, 5.462, 5.5], [0.001, 9.238, 5.5], [-3.775, 3.813, 6.056], [-3.775, 7.588, 6.056], [0.001, 0.037, 6.056], [0.001, 3.813, 6.056], [0.001, 7.588, 6.056], [-1.887, 3.582, 6.418], [-1.887, 7.357, 6.418], [-5.663, 3.582, 6.418], [-5.663, 7.357, 6.418], [1.888, 7.357, 6.418], [-3.775, 3.867, 7.98], [-3.775, 7.643, 7.98], [0.0, 0.092, 7.98], [0.0, 3.867, 7.98], [0.0, 7.643, 7.98], [-1.887, 3.743, 8.373], [-1.887, 7.518, 8.373], [-5.662, 3.743, 8.373], [-5.662, 7.518, 8.373], [1.889, 7.518, 8.373], [-1.888, 5.664, 8.784], [-1.888, 9.439, 8.784], [-5.664, 5.664, 8.784], [1.888, 5.664, 8.784], [-1.888, 1.888, 8.784], [-1.834, 3.758, 10.387], [-1.948, 7.545, 10.4], [-5.705, 3.766, 10.351], [1.875, 3.765, 10.366], [1.932, 7.545, 10.354], [-1.886, 5.665, 10.772], [-1.878, 9.443, 10.776], [-5.676, 5.65, 10.682], [1.892, 5.666, 10.676], [-1.916, 1.884, 10.781], [-3.865, 5.602, 11.233], [-3.867, 9.447, 11.28], [0.085, 1.839, 11.3], [0.091, 5.73, 11.246], [-3.788, 1.868, 11.155], [-1.884, 5.552, 12.646], [-1.865, 9.7, 12.728], [-5.635, 5.652, 13.304], [1.882, 5.468, 13.298], [-1.951, 1.682, 12.734], [-3.725, 5.678, 13.194], [-3.728, 9.329, 13.219], [-0.066, 1.854, 13.236], [-0.041, 5.514, 13.204], [-3.798, 1.888, 13.262], [-3.524, 3.761, 14.107], [-3.452, 7.528, 13.508], [-4.056, 11.322, 14.184], [-0.235, 3.682, 13.538], [-0.167, 7.487, 14.073], [-0.985, 8.667, 15.642], [0.934, 12.55, 15.652], [-3.534, 10.056, 15.712], [-1.692, 13.694, 15.393], [-6.015, 11.378, 15.326], [-4.112, 15.054, 15.478], [1.232, 10.08, 15.618], [-0.711, 6.237, 15.666], [-1.231, 11.136, 15.567], [-3.247, 7.471, 15.463], [-3.768, 12.52, 15.758], [-5.704, 8.769, 15.388], [-0.044, 10.625, 17.688], [-1.948, 6.856, 17.682], [-2.54, 11.89, 17.702], [-4.461, 8.106, 17.631], [-5.068, 13.162, 17.67], [-6.956, 9.373, 17.631], [0.278, 8.116, 17.672], [2.175, 11.901, 17.68], [-2.259, 9.357, 17.679], [-0.364, 13.16, 17.641], [-4.779, 10.636, 17.686], [-2.861, 14.427, 17.648], [-0.987, 8.746, 19.763], [0.901, 12.522, 19.763], [-3.504, 10.004, 19.763], [-1.616, 13.78, 19.763], [-6.021, 11.263, 19.763], [-4.134, 15.039, 19.763], [1.215, 10.004, 19.763], [-0.672, 6.229, 19.763], [-1.302, 11.263, 19.763], [-3.19, 7.487, 19.763], [-3.819, 12.522, 19.763], [-5.707, 8.746, 19.763], [-0.043, 10.634, 21.846], [-1.931, 6.858, 21.846], [-2.56, 11.892, 21.846], [-4.448, 8.117, 21.846], [-5.078, 13.151, 21.846], [-6.965, 9.375, 21.846], [0.271, 8.117, 21.846], [2.159, 11.892, 21.846], [-2.246, 9.375, 21.846], [-0.358, 13.151, 21.846], [-4.763, 10.634, 21.846], [-2.875, 14.409, 21.846]]}, "notes_on_the_results": {"known_limit": "The size of a negative barrier is unsure. Such a value says only that this method finds no barrier, with r²SCAN+rVV10's Fermi level above even HSE06's bulk conduction edge. Electrons can then enter the ceramic and bend its bands over 1 to 3 nm, so the value depends on the depth at which it's read, which here is the middle of a thin slab. On TiO₂ and titanates, and less so on NaTaO₃ and WO₃, a negative value may come more from the line-up than from bending, as it depends on which atoms place the edge. Which atoms place the edge correctly wasn't established.", "warnings": ["The ceramic's highest atom, from which the height is taken, is one O that stands 0.54 Å higher than the top of the bare face. It needn't have risen alone."]}, "run_times": ["search of a film's placings with PET-MAD (108 atoms): 138 s on 16 vCPUs (AMD EPYC).", "r²SCAN+rVV10 relaxation of a slab in our DFT code (108 atoms): 355 s on 60 vCPUs (AMD EPYC).", "r²SCAN+rVV10 relaxation of a slab in our DFT code, 6 runs (48 to 60 atoms): 25 to 421 s each on 16 vCPUs (AMD EPYC, Intel Xeon).", "r²SCAN+rVV10 levels of a slab in our DFT code (108 atoms): 67 s on 60 vCPUs (AMD EPYC)."]}